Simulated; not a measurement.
{"formula": "MoSeS", "space_group": "P-6m2", "property": "spin–orbit splittings at the band edges", "method": {"name": "r²SCAN with spin–orbit coupling", "program": "dft", "known_error": "In our tests on 11 semiconductors with no atom heavier than tellurium, r²SCAN's split-off energies were typically 5% under the measured ones (in Carrier and Wei, arXiv:cond-mat/0403409), while its gaps are usually too narrow, and its spin splittings have had only one test against measurement (Sakano et al., arXiv:1205.3005)."}, "notes": ["The bands, and so the gap, were made self-consistent with spin–orbit coupling, with no atom moved."], "caution": "The crystal's structure or ground state is in some doubt; see the notes after the results.", "values": {"r²SCAN_gap_without_the_coupling_eV": 0.65, "r²SCAN_gap_with_the_coupling_eV": 0.64, "valence_top_at": "Γ", "conduction_bottom_at": "K", "valence_spin_splitting_meV": 0, "valence_spin_splitting_coefficient_α_eV_Å": "under 0.05", "conduction_spin_splitting_meV": 3}, "measured": ["Measured on MoSSe (P3m1): band gap 1.96 eV (film, 1 layer, 13 K, scanning tunnelling spectroscopy)."], "structure": {"cell": {"a": 3.237, "c": 12.767}, "sites": [["Mo", "1a", 0, 0, 0], ["Mo", "1d", "1/3", "2/3", 0.5], ["Se", "2g", 0, 0, 0.3683], ["S", "2h", "1/3", "2/3", 0.1203]], "relaxed_in": "r²SCAN+rVV10", "starting_structure": "a calculated one from the Materials Project"}, "ground_state": {"method": "r²SCAN+rVV10", "program": "dft", "energy_above_hull_meV_per_atom": 13, "magnetic_order": "none"}, "notes_on_the_results": {"notes": ["Without the coupling, neither edge is a threefold level that lies clear of the other bands, so no split-off energy is given.", "Spins at the valence edge: the band's two branches lie within 1 meV of each other. Near Γ they have no splitting that is linear in k, or one with a coefficient under 0.05 eV Å.", "Spins at the conduction edge: the band's two branches lie 2.8 meV apart. The edge is a valley away from the k-points at which time reversal makes them meet, so it has no linear coefficient.", "The remaining notes are on the crystal's structure and ground state.", "The crystal's relaxation moved far from the starting structure.", "The crystal's relaxation began in space group Amm2 with 6 atoms in the primitive cell, and ended within 0.03 Å of the higher symmetry of space group P-6m2.", "At its size, the gap in r²SCAN+rVV10 is typically 20 to 40% too narrow, by our tests, and can be under half the real one."]}, "run_times": {"this_property": ["r²SCAN single point, 2 runs (6 atoms): 10 s (432 k-points) and 11 s (96 k-points) on 4 vCPUs.", "r²SCAN single point with band energies, 2 runs (6 atoms, 200 k-points): 11 s (bands at 12 k-points) and 35 s (bands at 231 k-points) on 4 vCPUs.", "r²SCAN+SOC single point with band energies (6 atoms, 160 k-points, with a search for the band edges over many further k-points): 16 s on 16 vCPUs (AMD EPYC).", "Together these used 8.7 vCPU-minutes."]}}